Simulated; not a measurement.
{"formula": "Pb5Zr4TiO15", "space_group": "Cm", "property": "point defect", "of": {"defect": "Zr on Ti's site"}, "method": {"name": "r²SCAN supercell at one k-point, searched from several starting structures in PBEsol, corrected for its size, and set against HSE06's band edges", "program": "VASP 6.6.1, with our DFT code for the band edges and the permittivity, and pydefect 0.10.1 for the correction", "known_error": "This sort of defect wasn't checked systematically, but donors' levels deeper than 0.1 eV were 0.4 eV from measured ones on average, and anion vacancies' 0.6 eV; formation energies were 0.5 eV off for Schottky and Frenkel pairs, nearly all in halides, and a like calculation of neutral oxygen vacancies was 0.8 eV off."}, "notes": ["Charges from +4 to −2 were calculated, in a supercell of 125 atoms whose images lie 9.3 Å apart. There, at one mean-value k-point, away from Γ, VASP relaxed 24 defect structures with PBEsol, and then, with r²SCAN, the best at each charge that the defect held. A relaxation stops, often at its first step in the second functional, once it is predicted to gain under 4 meV more in the first or 8 meV in the second, and that gain is counted. One that runs out of steps may have up to 50 meV left. The size correction (after Kumagai and Oba) uses a static permittivity of 22 to 62 by axis.", "Where Zr has a partly filled d or f shell, its levels are less sure, since r²SCAN misplaces such a shell.", "O₂ is taken as no richer than at 1000 K and 1 bar, and all else is at 0 K.", "The remaining notes are on the crystal's structure and ground state.", "In a wide-gap oxide of Ti, V, Nb, Ta, Mo or W, the gap in r²SCAN is typically 0 to 15% below the measured edge of absorption, by our tests.", "With spin–orbit coupling a gap in r²SCAN is usually too narrow, so it needn't be nearer the real one than the gap without."], "caution": "Some of these results are doubtful; see the notes after them.", "structure": {"cell": {"a": 5.959, "b": 5.865, "c": 20.567, "beta": 90.74}, "sites": [["Pb", "2a", 0, 0, 0], ["Pb", "2a", 0.0004, 0, 0.204], ["Pb", "2a", -0.0019, 0, 0.7963], ["Pb", "2a", -0.0017, 0, 0.408], ["Pb", "2a", 0.9945, 0, 0.5936], ["Zr", "2a", 0.4425, 0, 0.704], ["Zr", "2a", 0.4457, 0, 0.315], ["Zr", "2a", 0.4443, 0, 0.9077], ["Zr", "2a", 0.4455, 0, 0.1115], ["Ti", "2a", 0.468, 0, 0.5099], ["O", "2a", 0.3956, 0, 0.6049], ["O", "2a", 0.4003, 0, 0.0126], ["O", "2a", 0.4, 0, 0.421], ["O", "2a", 0.3993, 0, 0.8088], ["O", "2a", 0.402, 0, 0.2165], ["O", "4b", 0.1554, 0.2525, 0.5147], ["O", "4b", 0.1613, 0.2368, 0.7122], ["O", "4b", 0.1637, 0.2364, 0.1196], ["O", "4b", 0.1655, 0.2375, 0.3231], ["O", "4b", 0.1624, 0.2363, 0.9157]], "relaxed_in": "r²SCAN", "starting_structure": "a calculated one from the Materials Project"}, "values": {"host_band_gap_eV": 3.99, "stable_charges": [0], "further_charges_may_be_stable": true, "transition_levels": [], "formation_energy_with_fermi_level_at_valence_band_top_eV": {"0": 0.01}, "formation_energy_with_fermi_level_in_mid_gap_eV": 0.01, "growth_for_these_energies": {"favours_the_defect": "most", "chemical_potentials_from_elements_at_0_K_eV": {"Zr": -6.24, "Ti": -5.23}, "in_equilibrium_with": ["the phases into which the crystal would decompose, in its place", "solid PbO from the Materials Project", "solid ZrO₂ from the Materials Project", "solid PbTiO₃ from the Materials Project"]}}, "ground_state": {"method": "r²SCAN", "program": "our DFT code", "energy_above_hull_meV_per_atom": 34, "magnetic_order": "none"}, "notes_on_the_results": {"notes": ["Aligned by the mean electrostatic potential, HSE06's valence-band top lies 0.44 eV below r²SCAN's, and its conduction-band bottom 0.24 eV above r²SCAN's, whose gap is 3.31 eV with the supercell's settings. These values leave out spin–orbit coupling, which narrows the ground state's gap by 0.20 eV. Unless it is said below, a deep level stays put while those edges move, so its depth changes by that edge's shift.", "At a charge of 0, it has 6 O at 2.01 to 2.33 Å, where Ti had 6 O at 1.83 to 2.38 Å. At a charge of +2, it has 6 O at 1.99 to 2.22 Å, where Ti had 4 O at 1.83 to 2.01 Å, and lies 0.6 Å off the site, and one O atom has moved 1.6 Å off its site, and two O have formed a bond of 1.50 Å. At a charge of −2, it has 6 O at 2.02 to 2.28 Å, where Ti had 6 O at 1.83 to 2.38 Å. At a charge of +1 the defect has the localised hole. 64% of its orbital is on one O, with 9% on another O nearby. The first O's bond to Zr, of 2.02 Å, lengthens by 0.16 Å, its bond to Ti, of 2.19 Å, lengthens by 0.03 Å, and its bond to Pb, of 2.46 Å, lengthens by 0.22 Å.", "These energies put the crystal 34 meV per atom above its competing phases of other formulas, so it is taken as level with them, which narrows the chemical potentials' range or fixes them.", "The following capture's numbers are only for information, and aren't settled, since the energy of one of its two charges isn't. At a charge of −2 the defect can capture a hole from the valence-band top, which frees 3.66 eV. The atoms then move, by 8.9 amu^½ Å in mass-weighted distance, and give 0.53 eV to phonons, so the emission peaks at 3.13 eV. Of that relaxation, 0.16 eV is the correction for the cell's size, mostly for the ions' polarisation beyond it. The motion and its forces are only those within the cell. By the forces that set off that motion, the phonons' mean energy is 60 meV, and so the Huang–Rhys factor is 8.9. That makes the band 0.42 eV wide at half its height in the cold, and 0.46 eV at 300 K. The two states' parabolas cross 4.6 eV up, which is the classical barrier to capture without light. Any error in HSE06's gap passes into these energies. This capture is at the level (−1/−2), 3.66 eV above the valence-band top and 0.33 eV below the conduction-band bottom. That isn't among the levels above, since the state at a charge of −1 misses being stable by 0.09 eV where it comes nearest. In that state, with one unpaired electron and 80% of the atoms' spin on three Ti, it has 6 O at 2.01 to 2.30 Å, where Ti had 6 O at 1.83 to 2.38 Å.", "These further numbers aren't settled. A state at a charge of +4 isn't counted, since this method can't put a further, loosely held hole on the same footing as the trapped first one. If it is counted, then by r²SCAN's own states, at +4, +3, +2, 0, −1 and −2, without the trapped one, (+4/0) lies 0.39 eV above the valence-band top.", "At a charge of −2, but for the move of the conduction-band bottom to HSE06's, electrons are bound hardly more deeply than in the perfect crystal, if at all, and may lie on the host. So that charge isn't counted. A hole traps itself beside it by 0.12 eV, and in the perfect crystal by perhaps 0.29 eV, so the defect hardly binds it, and the energy and levels at a charge of +1 aren't counted. Whether a charge more positive than 0 is stable isn't known, since that turns on an energy that this method can't give. Whether a charge more negative than 0 is stable isn't known, since that turns on an energy that this method can't give.", "These numbers aren't settled, and are only for information. With the Fermi level at the valence-band top, the formation energy came out at −0.18 eV at a charge of +2, −0.11 eV at +1, 3.85 eV at −1 and 7.51 eV at −2. A localised carrier's energy is from an orbital of the distorted cell without it, and moves with its band edge from r²SCAN to HSE06. Counted from the valence-band top, the runs put the level (+2/+1) at 0.07 eV, the level (+1/0) at 0.12 eV and the level (0/−2) at 3.75 eV.", "An electron that might trap itself beside it wasn't sought. This Zr has no valence electron left to give once the defect's charge is 0, so at +2 the further holes are on the host's atoms. Only the nearest neighbours are listed, so longer bonds may be left out. In such a compound of Pb and Ti, HSE06's gap may be too wide as well as too narrow, and the levels' depths err with it. The edges' error also passes into the formation energies of charged states, and of those with a shallow or localised carrier."]}, "run_times": {"this_property": ["Our DFT code, r²SCAN single point (25 atoms, 32 k-points): 38 s on 4 vCPUs (Intel Xeon Platinum 8259CL).", "Our DFT code, HSE06 single point with band energies (25 atoms, 25 k-points, bands at 4 k-points): 3.2 min on 16 vCPUs (AMD EPYC).", "Our DFT code, r²SCAN single point with band energies (25 atoms, 50 k-points, bands at 4 k-points): 32 s on 4 vCPUs (Intel Xeon 6975P-C).", "Our DFT code, r²SCAN DFPT Γ-point phonons, permittivity and Born charges with their ground state (25 atoms, 32 k-points, further k-points of its own for the field's response): 6.8 min on 4 vCPUs (Intel Xeon 6975P-C).", "pydefect, finite-size charge corrections, 33 runs: 2 to 12 s each on 4 vCPUs (AMD EPYC), summing to 2.2 min.", "Its runs, timed or not, include those on the perfect crystal, and any on an element, but not those behind its hull of competing phases."]}}